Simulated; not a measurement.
{"formula": "Sr2Au4Zn3In", "space_group": "P-4m2", "property": "Bader charges", "method": {"name": "r²SCAN, with Bader's analysis of the density", "program": "our DFT code", "known_error": "In our tests on over 100 crystals, our DFT code's and VASP's mean charges of an element differed by 0.01 e in the median, and by about 0.3 e at most, in perchlorates, where our DFT code's match a calculation with all the electrons."}, "notes": ["Sites are numbered by element in the order of the structure's list, and are given only where an element's atoms differ by 0.05 e or more.", "A Bader charge is not an oxidation state: in a salt it's usually smaller, and in an alloy it also counts how the atoms share the space.", "Our own script averages the atoms' charges, and gives any maximum of the density on a bond between two like atoms of a non-metal or metalloid to those atoms.", "Electrons between the atoms, as in an electride, count as an atom's unless the density has a maximum there.", "The values leave out spin–orbit coupling."], "structure": {"cell": {"a": 4.586, "c": 10.545}, "sites": [["Sr", "2g", 0, 0.5, 0.2368], ["Au", "1a", 0, 0, 0], ["Au", "1b", 0.5, 0.5, 0], ["Au", "2g", 0, 0.5, 0.6422], ["Zn", "1c", 0.5, 0.5, 0.5], ["Zn", "2g", 0, 0.5, 0.883], ["In", "1d", 0, 0, 0.5]], "relaxed_in": "r²SCAN", "starting_structure": "a calculated one from the Alexandria database"}, "values": {"mean_charges_e": {"Sr": 1.46, "Au": -1.03, "Zn": 0.28, "In": 0.36}, "charges_of_unlike_sites_e": {"Au1": -0.84, "Au2": -0.84, "Au3": -1.22, "Zn1": 0.22, "Zn2": 0.31}, "mean_basin_volumes_Å3": {"Sr": 19.4, "Au": 28.2, "Zn": 16.1, "In": 22.1}}, "ground_state": {"method": "r²SCAN", "program": "our DFT code", "energy_above_hull_meV_per_atom": 12, "magnetic_order": "none"}, "run_times": {"this_property": ["Our DFT code, r²SCAN single point with Bader charges (10 atoms, 384 k-points): 47 s on 4 vCPUs (AMD EPYC)."]}}